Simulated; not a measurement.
{"formula": "Zn2P2O7", "space_group": "P-1", "property": "band gap under pressure", "method": {"name": "r²SCAN, from cells of slightly less and more volume with the shape and atoms relaxed, at 0 K", "program": "dft", "known_error": "In our tests of r²SCAN on nine mostly stiff crystals without moments, the gap's dE/d ln V was on average 1.0 eV from the measured one and its dE/dP 7 meV per GPa, though a soft crystal's error per GPa can be many times that."}, "notes": ["The remaining notes are on the crystal's structure and ground state.", "The gap in r²SCAN is typically 20 to 30% too narrow, by our tests."], "values": {"gap_slope_with_pressure_meV_per_GPa": 17.5, "gap_slope_with_log_volume_eV": -1.09, "least_direct_gap_slope_with_log_volume_eV": -3.32, "hydrostatic_bulk_modulus_GPa": 62.3}, "structure": {"cell": {"a": 4.561, "b": 5.083, "c": 5.598, "alpha": 101.76, "beta": 100.49, "gamma": 100.63}, "sites": [["Zn", "2i", 0.4721, 0.3421, 0.7135], ["P", "2i", 0.0904, 0.7914, 0.7905], ["O", "1a", 0, 0, 0], ["O", "2i", 0.2148, 0.3868, 0.3752], ["O", "2i", 0.2735, 0.617, 0.9221], ["O", "2i", 0.2755, 0.9559, 0.6505]], "relaxed_in": "r²SCAN", "starting_structure": "a calculated one from the Open Quantum Materials Database"}, "ground_state": {"method": "r²SCAN", "program": "dft", "energy_above_hull_meV_per_atom": 8, "band_gap_eV": 4.64, "magnetic_order": "none"}, "notes_on_the_results": {"notes": ["With 2% less and more volume (steps of 0.02 in ln V), and the shape and atoms relaxed, the pressure changes by +1.24 and −1.26 GPa, which is a bulk modulus of 62.3 GPa. Each 1% of volume changes a by 0.41%, b by −0.18% and c by 0.90%, and the angles too.", "The r²SCAN gap changes by +24 meV when squeezed and by −19 meV when stretched, so dE/d ln V is −1.09 eV and dE/dP is 17.5 meV per GPa.", "The least direct gap changes by +66 meV when squeezed and by −67 meV when stretched, so its dE/d ln V is −3.32 eV and its dE/dP is 53.4 meV per GPa.", "The remaining notes are on the crystal's structure and ground state.", "The crystal's relaxation began in space group P1 with 11 atoms in the primitive cell, and ended within 0.03 Å of the higher symmetry of space group P-1.", "The crystal lies 8 meV per atom above another structure of this formula, one from the Materials Project in space group Pbcm."]}, "run_times": {"this_property": ["r²SCAN relaxation in a fixed cell, 11 runs (11 atoms, 336 k-points): from 16 s (5 steps) to 34 s (4 steps) on 16 vCPUs, summing to 4.1 min.", "r²SCAN single point with band energies, 3 runs (11 atoms): from 7 s (96 k-points, bands at 139 k-points) to 8 s (80 k-points, bands at 144 k-points) on 16 vCPUs (AMD EPYC), summing to 22 s.", "Together these used 71 vCPU-minutes."]}}